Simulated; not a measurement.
{"title": "Selective deposition: a molecule's loss from a full layer of SiMe₃(NMe₂) [(dimethylamino)trimethylsilane] on methylated amorphous SiO₂ (a model of SiOCH), with 2.8 Si–CH₃ and 1.4 OH per nm², by HCl [hydrogen chloride]", "notation": "A star marks what is bound to the surface. Where an atom or a bond is called the face's, it may be the layer's.", "scope": "Only a few sorts of loss were searched, and “the by-product” is whatever leaves the layer. No other isomer of what leaves was searched.", "series": [{"series": "Selective deposition: a molecule's loss from a layer of SiMe₃(NMe₂) [(dimethylamino)trimethylsilane] on each surface, by HCl [hydrogen chloride]", "what_changes": "the surface"}, {"series": "Selective deposition: a molecule's loss from a layer of each inhibitor on methylated amorphous SiO₂ (a model of SiOCH), with 2.8 Si–CH₃ and 1.4 OH per nm², by HCl [hydrogen chloride]", "what_changes": "the inhibitor"}, {"series": "Selective deposition: a molecule's loss from a layer of SiMe₃(NMe₂) [(dimethylamino)trimethylsilane] on methylated amorphous SiO₂ (a model of SiOCH), with 2.8 Si–CH₃ and 1.4 OH per nm², by each co-reactant", "what_changes": "the co-reactant"}], "method": {"slab": "The slab was cut from a glass that the learned potential PET-MAD-S 1.6 quenched from the melt, and that r²SCAN+rVV10 relaxed to zero stress. Its lower part is held, and the cut bonds there are capped with H or OH. That potential chose which silanols to condense, and CH₃ then took the place of four of the six OH that were left. One OH lies in the open, and the other is sheltered, on a Si that also bears a CH₃. r²SCAN+rVV10 relaxed that, and found none of a learned potential's annealed forms lower. It carries a layer of SiC₃H₉ from SiMe₃(NMe₂), held by Si–O bonds, in place of some of the face's H (SiMe₃(NMe₂) + H* → SiC₃H₉* + C₂H₇N), with 1 in the cell, or 0.7 per nm². Learned potentials proposed that packing, and it's full by our own criterion. For each sort of loss up to three molecules were tried, from the half that the potential finds better held (or the nearest pairs, for a disulfide), and the easiest is given. A weaker one may go sooner, and the last ones later. For this record DFT relaxed all but the 34 held atoms of the slab's 121 (Si₃₀C₇H₂₈O₅₆), in a periodic cell of 12.05 by 12.04 Å at 91° (1.45 nm²) that is 30 Å high.", "dft": "Plane-wave PAW DFT, with a cutoff of 540 eV (around which the plane waves fade out), the Γ point alone, Gaussian smearing of 0.01 eV and a dipole correction. Each gas is one molecule in a box, at the same cutoff. Structures were converged on r²SCAN+rVV10's own forces, to 0.03 eV/Å unless a doubt says otherwise, by our optimiser, in which a learned potential only chooses the next point. Each energy is then a single point with a search for lower electronic states, magnetic ones included. The values in HSE06-D3(BJ), optB88-vdW, rev-vdW-DF2 and ωB97M-V are such single points on r²SCAN+rVV10's structures, and not those methods' own minima or saddles.", "search_for_poses": "The bound state is the lowest unreacted one that the searches for reactions met, so only places near the reacting sites were tried.", "search_for_reactions": "The sorts of reaction were chosen by rule, from the molecule's groups and the face's sites. Each was searched with the potential PET-MAD (PET-MAD-S 1.6, learned from r²SCAN without spin), with D3(BJ) added, from many docked starts at a few sites of each kind, by climbing from half-made bonds and by driving them. DFT followed the likeliest paths of the likeliest sorts, going by their tops and by how firmly their products are held. A product is its own path's, and a lower one may lie at another site. A saddle has a negative curvature in DFT, and was followed down on both sides. No barrier was searched for between the gas, the bound state and a path's own start. A lower path, or another reaction altogether, may exist.", "warnings": "The optimiser's points go through the program's interface for dynamics, which can warn of a trajectory's energy whenever the search jumps to an unrelated structure. A real change of electronic state at a given structure shows against its single point, and is then listed as a doubt.", "states": "All of these are r²SCAN+rVV10's, unless a key names another method. An atom's number is its place in the cell, and a bonded neighbour is any atom within about 1.3 times the sum of the covalent radii, which at a saddle can be a mere contact. Energies count from the surface before the step, with any arriving gas far away. An imaginary wavenumber is from DFT's curvature along a direction that the optimiser's model gave, so its size is a lower limit. A slab's gap and edges are those of the whole thin slab at its k-points, surface states and underside included, so they aren't the material's own. Where a molecule has no bound empty level, its LUMO is a state of its box. The dipole is the whole cell's, and is positive where its positive end is on top. Lists of vibrations hold the other atoms still, and so can give a smaller imaginary one. Positions are those of the molecule and the atoms that hold it, with the vacuum along +z."}, "known_errors": ["This method's transition states missed our check against measurements: r²SCAN+rVV10 put 18 of 19, mostly of small molecules on silicon and metals, lower against the gas than experiments do, and was off by 0.38 eV on average (76% of their mean size, or 3.7 decades in a rate at 250 °C), and rev-vdW-DF2 by 0.30 eV (59%). A second check judged r²SCAN+rVV10's mean errors by pass marks that we fixed beforehand. Its measurements are mostly of small molecules, and its desorptions mostly of weakly bound ones, near 200 K. The 55 free-energy barriers to desorption from metals were 22% off, mostly too high, which passes, but is no better than guessing one value for all (rev-vdW-DF2 was 30% off, mostly too low, and misses). Without Au and Ag r²SCAN+rVV10's error is 32%, which would miss. The 31 on bare oxides and graphite were 18% off, which passes (rev-vdW-DF2 was 29% off, and misses). The 20 prefactors of desorption were 1.5 decades off, mostly too high, which only just passes, but is no better than guessing one value for all. The 16 free-energy barriers to a first reaction on metals were 26% off, mostly too low, which misses (rev-vdW-DF2 was 26% off, mostly too low, and misses). The 14 free-energy barriers to a layer's decomposition on metals were 51% off, mostly too high, which misses, and is no better than guessing one value for all (rev-vdW-DF2 was 50% off, and misses). The worst was four times too high, in a perfect layer that left its fragments no free site, and 3 more layers gave no value. The 10 chances that a precursor reacts at a collision were 4.2 decades off, too high in 8, which misses, and is no better than guessing one value for all (rev-vdW-DF2 was 4.0 decades off, too high in 8, and misses). About half of those references are our estimates from the dose that saturates a face, whereas the calculation is for its best site. The 12 chances that H₂ or CH₄ reacts at a collision with a metal were 1.6 decades off, too high in 12, which passes (rev-vdW-DF2 was 1.0 decades off, too high in 10, and passes). The 43 full layers' densities were 27% off, which misses. On metals the outcome was right for 42 of 43 molecules that react on heating, and 18 of 27 that leave whole, which misses. Another 5 of its slowest cases hadn't ended. No rate was checked for a precursor of Mo, Ru or Hf, on a native oxide, or for any precursor on a layer.", "Outside the rates, energies are electronic ones, extrapolated to no smearing, with no zero-point, thermal or entropy terms and no spin–orbit coupling. They hold for this slab and coverage, and the slab's size wasn't varied for this case.", "The layer is one small, perfect patch, and its neighbours' rearranging adds noise to every energy. A molecule beside a gap, a step or an earlier loss may go much sooner. One that has made further bonds to the face or to its neighbours, which this layer leaves out, may go much later.", "These are calculated steps on ideal slabs, and no forecast of whether or where a film grows, even where the methods agree. A rule that we built on such steps called 22 of 50 published cases of selective deposition rightly (44%), where always saying “no selectivity” gets 25.", "The SiOCH slab may not be in its lowest form. "], "doubts": ["This is one patch of 1.5 nm² of one glass, whose sites differ from each other and from other patches'. It has strained small rings, and hollows about 5 Å deep. Its methyls are all on top, where a real low-k film also has them inside, and often pores."], "binding": {"value": {"quantity": "adsorption energy, which is negative where it binds. With its sign turned it's the barrier to desorption, if none lies in the way of adsorption", "eV": {"r²SCAN+rVV10": -0.3, "HSE06-D3(BJ)": -0.3, "optB88-vdW": -0.32, "rev-vdW-DF2": -0.27, "ωB97M-V": -0.28}, "agreement": "The slab's 5 methods with dispersion agree on the sign, and span 0.05 eV, or 17% of r²SCAN+rVV10's value."}, "held_by": "no bond or hydrogen bond, going by distances", "shortest_distances_Å": {"its H to the face's O": 1.95}, "states": {"the surface alone": {"bonded_neighbours_Å": {"Si71": "O106 1.59, O78 1.61, O65 1.62, O66 1.65", "O106": "Si71 1.59, Si109 1.65"}, "bader_charges_e": {"Si71": 3.37, "O106": -1.7}, "gap_eV": {"r²SCAN+rVV10": 5.8, "HSE06-D3(BJ)": 6.67}, "band_edges_from_the_vacuum_eV": {"r²SCAN+rVV10": {"highest_filled": -7.05, "lowest_empty": -1.25}, "HSE06-D3(BJ)": {"highest_filled": -7.72, "lowest_empty": -1.04}}, "dipole_e_Å": 0.0}, "the free molecule": {"bonded_neighbours_Å": {"Cl122": "H123 1.28", "H123": "Cl122 1.28"}, "bader_charges_e": {"Cl122": -0.29, "H123": 0.29}, "homo_lumo_gap_eV": {"r²SCAN+rVV10": 7.77, "HSE06-D3(BJ)": 8.29}}, "the bound molecule": {"bonded_neighbours_Å": {"Si71": "O106 1.61, O78 1.61, O65 1.62, O66 1.64", "O106": "Si71 1.61, Si109 1.68", "Cl122": "H123 1.30", "H123": "Cl122 1.30"}, "bader_charges_e": {"Si71": 3.36, "O106": -1.68, "Cl122": -0.37, "H123": 0.35, "sum over the atoms from the gas": -0.02}, "gap_eV": {"r²SCAN+rVV10": 5.88, "HSE06-D3(BJ)": 6.76}, "dipole_e_Å": -0.21}}, "vibrations": {"method": "r²SCAN+rVV10, harmonic, with imaginary wavenumbers written as negative", "moving_atoms": "HClO", "zero_point_energy_less_the_reactants_eV": 0.05, "wavenumbers_per_cm": [2693, 982, 500, 411, 373, 284, 84, 61, 43]}, "positions_Å": "O65 10.78 1.81 13.44; O66 10.60 -0.80 13.90; Si71 10.29 0.69 14.51; O78 8.74 0.99 14.78; O106 11.04 0.84 15.92; Si109 12.44 1.02 16.83; Cl122 8.96 -0.23 18.16; H123 9.72 0.25 17.22"}, "reactions": [{"sort": "the group's removal with the co-reactant", "equation": "C₃H₉Si* + HCl → C₃H₉ClSi + H*", "reacting_bonds": {"where_the_path's_search_began": "with its hydrogen going to an O atom bonded to two Si, for the first molecule that was tried", "bonds_to_form": ["Si109–Cl122", "H123–O106"], "bonds_to_break": ["Cl122–H123", "Si109–O106"]}, "outcome": "One saddle was found on the path.", "values": [{"quantity": "barrier, from the bound molecule to the highest saddle", "eV": {"r²SCAN+rVV10": 1.4, "HSE06-D3(BJ)": 1.45, "optB88-vdW": 1.4, "rev-vdW-DF2": 1.35, "ωB97M-V": 1.45}, "agreement": "The slab's 5 methods with dispersion span 0.10 eV, or 7% of r²SCAN+rVV10's value."}, {"quantity": "energy of the highest saddle, from the reactants apart", "eV": {"r²SCAN+rVV10": 1.1, "HSE06-D3(BJ)": 1.15, "optB88-vdW": 1.08, "rev-vdW-DF2": 1.09, "ωB97M-V": 1.17}, "agreement": "The slab's 5 methods with dispersion agree on the sign, and span 0.09 eV, or 8% of r²SCAN+rVV10's value."}, {"quantity": "reaction energy with all the products on the surface, from the reactants apart", "eV": {"r²SCAN+rVV10": -0.29, "HSE06-D3(BJ)": -0.31, "optB88-vdW": -0.32, "rev-vdW-DF2": -0.28, "ωB97M-V": -0.27}, "agreement": "The slab's 5 methods with dispersion agree on the sign, and span 0.05 eV, or 17% of r²SCAN+rVV10's value."}, {"quantity": "reaction energy with the by-product in the gas, from the reactants apart", "eV": {"r²SCAN+rVV10": 0.29, "HSE06-D3(BJ)": 0.39, "optB88-vdW": 0.45, "rev-vdW-DF2": 0.29, "ωB97M-V": 0.36}, "agreement": "The slab's 5 methods with dispersion agree on the sign, and span 0.16 eV, or 55% of r²SCAN+rVV10's value."}, {"quantity": "desorption energy of the by-product, which includes the surface's relaxation afterwards, with no barrier searched for", "eV": {"r²SCAN+rVV10": 0.59, "HSE06-D3(BJ)": 0.7, "optB88-vdW": 0.77, "rev-vdW-DF2": 0.57, "ωB97M-V": 0.63}, "agreement": "The slab's 5 methods with dispersion agree on the sign, and span 0.20 eV, or 34% of r²SCAN+rVV10's value."}], "states": [{"state": "the path's start", "is": "a minimum", "energy_eV": -0.3, "lengths_Å": {"Si109–Cl122": 3.92, "H123–O106": 1.95, "Cl122–H123": 1.3, "Si109–O106": 1.68}, "bonded_neighbours_Å": {"O106": "Si71 1.61, Si109 1.68", "Si109": "O106 1.68, C110 1.85, C114 1.86, C118 1.86", "Cl122": "H123 1.30", "H123": "Cl122 1.30"}, "bader_charges_e": {"O106": -1.68, "Si109": 3.05, "Cl122": -0.37, "H123": 0.35, "sum over the atoms from the gas": -0.02}, "gap_eV": {"r²SCAN+rVV10": 5.88, "HSE06-D3(BJ)": 6.76}, "dipole_e_Å": -0.21}, {"state": "the saddle", "is": "a saddle", "energy_eV": 1.1, "lengths_Å": {"Si109–Cl122": 2.5, "H123–O106": 1.02, "Cl122–H123": 1.83, "Si109–O106": 2.03}, "angles_deg": {"H123–Cl122–Si109": 62, "O106–Si109–Cl122": 70, "Cl122–H123–O106": 134, "Si109–O106–H123": 93}, "imaginary_wavenumber_per_cm": 133, "bonded_neighbours_Å": {"O106": "H123 1.02, Si71 1.65, Si109 2.03", "Si109": "C110 1.86, C118 1.87, C114 1.88, O106 2.03, Cl122 2.50", "Cl122": "Si109 2.50", "H123": "O106 1.02"}, "bader_charges_e": {"O106": -1.54, "Si109": 2.91, "Cl122": -0.72, "H123": 0.63}, "gap_eV": {"r²SCAN+rVV10": 4.95, "HSE06-D3(BJ)": 5.73}, "dipole_e_Å": -0.61}, {"state": "the path's end", "is": "a minimum", "energy_eV": -0.29, "lengths_Å": {"Si109–Cl122": 2.11, "H123–O106": 0.96, "Cl122–H123": 2.41, "Si109–O106": 3.61}, "bonded_neighbours_Å": {"O106": "H123 0.96, Si71 1.61", "Si109": "C110 1.85, C114 1.85, C118 1.86, Cl122 2.11", "Cl122": "Si109 2.11", "H123": "O106 0.96"}, "bader_charges_e": {"O106": -1.46, "Si109": 2.94, "Cl122": -0.8, "H123": 0.62}, "gap_eV": {"r²SCAN+rVV10": 5.87, "HSE06-D3(BJ)": 6.7}, "dipole_e_Å": -0.17}, {"state": "the surface after the step", "is": "a minimum", "lengths_Å": {"H123–O106": 0.96}, "bonded_neighbours_Å": {"O106": "H123 0.96, Si71 1.62", "H123": "O106 0.96"}, "bader_charges_e": {"O106": -1.43, "H123": 0.6}, "gap_eV": {"r²SCAN+rVV10": 6.37, "HSE06-D3(BJ)": 7.38}, "band_edges_from_the_vacuum_eV": {"r²SCAN+rVV10": {"highest_filled": -7.68, "lowest_empty": -1.31}, "HSE06-D3(BJ)": {"highest_filled": -8.51, "lowest_empty": -1.13}}, "dipole_e_Å": -0.05}, {"state": "the leaving gas", "is": "a molecule of SiC₃H₉Cl", "lengths_Å": {"Si109–Cl122": 2.08}, "bonded_neighbours_Å": {"Si109": "C114 1.86, C118 1.86, C110 1.86, Cl122 2.08", "Cl122": "Si109 2.08"}, "bader_charges_e": {"Si109": 2.96, "Cl122": -0.81}, "homo_lumo_gap_eV": {"r²SCAN+rVV10": 7.09, "HSE06-D3(BJ)": 7.36}}], "vibrations_at_its_top": {"method": "r²SCAN+rVV10, harmonic, with imaginary wavenumbers written as negative", "moving_atoms": "C3H10ClOSi", "zero_point_energy_less_the_reactants_eV": 0.12, "wavenumbers_per_cm": [3133, 3129, 3115, 3097, 3096, 3092, 3020, 3017, 3013, 2796, 1460, 1459, 1447, 1444, 1438, 1433, 1278, 1270, 1261, 1163, 889, 854, 850, 798, 781, 722, 702, 689, 679, 670, 625, 468, 317, 271, 264, 230, 215, 209, 200, 183, 153, 129, 118, 56, 46, 24, 18, -137]}, "positions_Å": {"the saddle": "Si71 10.24 0.70 14.48; O106 10.93 0.93 15.96; Si109 12.56 0.91 17.16; C110 12.66 -0.89 17.60; H111 13.68 -1.24 17.43; H112 12.39 -1.06 18.65; H113 12.00 -1.49 16.98; C114 13.52 1.21 15.58; H115 14.59 1.11 15.75; H116 13.34 2.22 15.18; H117 13.23 0.50 14.81; C118 13.44 2.07 18.34; H119 13.21 1.84 19.38; H120 13.14 3.11 18.16; H121 14.52 2.00 18.18; Cl122 10.52 1.39 18.53; H123 10.29 1.11 16.73", "the surface after the step": "Si71 10.32 0.69 14.49; O106 11.26 0.75 15.81; H123 11.21 1.53 16.36"}}], "rates": {"about": "Rates are by transition-state theory, from each named method's energies on r²SCAN+rVV10's structures, with a value for each temperature. The spread is the range of the methods' logarithms. rev-vdW-DF2 and optB88-vdW are close kin, so their agreement shows little. Gases are ideal, with their translation, rigid rotation, symmetry number and spin. Calculated vibrations are r²SCAN+rVV10's harmonic ones, of the whole molecule and of the surface's light atoms that it engages. A small imaginary one counts as real, and any under 50 cm⁻¹ is raised to that. Every site is taken to cover 0.2 nm², to match the calculated one, to ignore its neighbours and to trap each molecule that strikes it while it's empty. Desorption follows from that by detailed balance. “At once” marks a constant over kT/h, about 10¹³ s⁻¹, where this theory fails and no spread is given. A reaction's rate is how fast an unreacted site is converted for good, if that were its only reaction. A layer's group that leaves as a molecule counts as lost only once it's in the gas. The rate includes the wait for a molecule, so it can't exceed the collisions, and methods that all reach that limit may still differ on the barrier. Tunnelling, other conformers and a weakly bound molecule's free gliding are left out, so the spread isn't the whole error. These are single steps on an ideal face, and not rates of growth.", "celsius": [150, 250, 350, 450], "gas_pressure_Pa": 10, "log10_collisions_with_a_site_per_second": [4.6, 4.6, 4.5, 4.5], "the_whole_molecule": {"vibrations": "calculated", "entropy_of_adsorption_J_per_mol_K_at_250_C_and_1_bar": -122, "desorption": {"log10_prefactor_per_second_at_250_C": 14.7, "arrhenius_activation_energy_eV_at_250_C": {"r²SCAN+rVV10": 0.21, "rev-vdW-DF2": 0.18, "optB88-vdW": 0.24, "HSE06-D3(BJ)": 0.21, "ωB97M-V": 0.2}, "log10_rate_constant_per_second": {"r²SCAN+rVV10": [12.2, 12.7, 13.0, "at once"], "rev-vdW-DF2": [12.5, 13.0, "at once", "at once"], "optB88-vdW": [11.8, 12.4, 12.7, 13.0], "HSE06-D3(BJ)": [12.2, 12.7, 13.0, "at once"], "ωB97M-V": [12.3, 12.8, 13.1, "at once"], "spread": [0.7, 0.6, null, null]}}, "log10_share_of_sites_taken_if_it_did_not_react": {"r²SCAN+rVV10": [-7.5, -8.1, -8.4, -8.7], "rev-vdW-DF2": [-7.9, -8.4, -8.7, -8.9], "optB88-vdW": [-7.2, -7.8, -8.2, -8.5], "HSE06-D3(BJ)": [-7.5, -8.1, -8.4, -8.7], "ωB97M-V": [-7.7, -8.2, -8.6, -8.8], "spread": [0.7, 0.6, 0.5, 0.4]}}, "reactions": [{"equation": "C₃H₉Si* + HCl → C₃H₉ClSi + H*", "vibrations": "calculated", "over_its_transition_state_from_the_bound_molecule": {"log10_prefactor_per_second_at_250_C": 11.1, "arrhenius_activation_energy_eV_at_250_C": {"r²SCAN+rVV10": 1.43, "rev-vdW-DF2": 1.39, "optB88-vdW": 1.44, "HSE06-D3(BJ)": 1.48, "ωB97M-V": 1.49}, "log10_rate_constant_per_second": {"r²SCAN+rVV10": [-6.0, -2.7, -0.5, 1.1], "rev-vdW-DF2": [-5.4, -2.3, -0.1, 1.4], "optB88-vdW": [-6.1, -2.8, -0.5, 1.1], "HSE06-D3(BJ)": [-6.6, -3.2, -0.9, 0.8], "ωB97M-V": [-6.6, -3.2, -0.9, 0.7], "spread": [1.2, 0.9, 0.8, 0.7]}}, "log10_reverse_rate_constant_per_second": {"r²SCAN+rVV10": [-4.5, -1.4, 0.7, 2.2], "rev-vdW-DF2": [-4.2, -1.2, 0.9, 2.4], "optB88-vdW": [-4.6, -1.4, 0.7, 2.2], "HSE06-D3(BJ)": [-5.3, -2.0, 0.2, 1.7], "ωB97M-V": [-5.1, -1.9, 0.3, 1.9], "spread": [1.1, 0.8, 0.7, 0.7]}, "desorption_of_its_by_product": {"log10_prefactor_per_second_at_250_C": 16.3, "arrhenius_activation_energy_eV_at_250_C": {"r²SCAN+rVV10": 0.48, "rev-vdW-DF2": 0.46, "optB88-vdW": 0.66, "HSE06-D3(BJ)": 0.59, "ωB97M-V": 0.52}, "log10_rate_constant_per_second": {"r²SCAN+rVV10": [10.6, 11.7, 12.4, 12.9], "rev-vdW-DF2": [10.8, 11.9, 12.6, 13.1], "optB88-vdW": [8.5, 10.0, 11.0, 11.7], "HSE06-D3(BJ)": [9.3, 10.6, 11.5, 12.2], "ωB97M-V": [10.1, 11.3, 12.1, 12.6], "spread": [2.3, 1.9, 1.6, 1.4]}}, "log10_chance_that_a_colliding_molecule_reacts_before_it_leaves": {"r²SCAN+rVV10": [-18.1, -15.4, -13.5, -12.1], "rev-vdW-DF2": [-18.0, -15.2, -13.4, -12.0], "optB88-vdW": [-17.9, -15.2, -13.3, -11.9], "HSE06-D3(BJ)": [-18.7, -15.9, -13.9, -12.4], "ωB97M-V": [-19.0, -16.0, -14.0, -12.6], "spread": [1.1, 0.8, 0.7, 0.7]}, "log10_rate_per_site_per_second": {"r²SCAN+rVV10": [-13.5, -10.8, -8.9, -7.6], "rev-vdW-DF2": [-13.3, -10.7, -8.8, -7.5], "optB88-vdW": [-13.2, -10.6, -8.8, -7.4], "HSE06-D3(BJ)": [-14.1, -11.3, -9.3, -7.9], "ωB97M-V": [-14.3, -11.5, -9.5, -8.1], "spread": [1.1, 0.9, 0.7, 0.7]}}]}, "run_times": ["r²SCAN+rVV10 relaxation, with the learned potential PET-MAD choosing the steps, 5 runs (109 to 123 atoms): 39 to 211 s each on 16 vCPUs (AMD EPYC, Intel Xeon).", "r²SCAN+rVV10 single point, with a search for lower electronic states, 8 runs (109 to 123 atoms): 52 to 206 s each on 16 vCPUs (AMD EPYC, Intel Xeon).", "r²SCAN+rVV10 relaxation of a molecule in the DFT code, with the learned potential PET-MAD choosing the steps, 2 runs (2 to 14 atoms): 15 to 40 s each on 8 vCPUs (AMD EPYC, Intel Xeon).", "r²SCAN+rVV10 single point of a molecule in the DFT code, with a search for lower electronic states, 2 runs (2 to 14 atoms): 16 to 71 s each on 8 vCPUs (AMD EPYC, Intel Xeon).", "search for the step's paths with the learned potential PET-MAD and D3(BJ) (123 atoms): 2,441 s on 32 vCPUs (AMD EPYC).", "r²SCAN+rVV10 search for saddles and their ends in the DFT code, with the learned potential PET-MAD choosing the steps (123 atoms): 875 s on 16 vCPUs (Intel Xeon).", "anneals by molecular dynamics, and relaxations with a learned potential, and not DFT (109 atoms): 62 s on one shared H100.", "rev-vdW-DF2 single point of a molecule in the DFT code, with a search for lower electronic states, 2 runs (2 to 14 atoms): 15 to 78 s each on 8 vCPUs (AMD EPYC, Intel Xeon).", "optB88-vdW single point of a molecule in the DFT code, with a search for lower electronic states, 2 runs (2 to 14 atoms): 11 to 78 s each on 8 vCPUs (AMD EPYC, Intel Xeon).", "HSE06-D3(BJ) single point of a molecule in the DFT code, with a search for lower electronic states, 2 runs (2 to 14 atoms): 14 to 98 s each on 8 vCPUs (AMD EPYC, Intel Xeon).", "ωB97M-V single point of a molecule in the DFT code, with a search for lower electronic states, 2 runs (2 to 14 atoms): 35 to 157 s each on 8 vCPUs (AMD EPYC, Intel Xeon).", "rev-vdW-DF2 single point, with a search for lower electronic states (121 atoms): 57 s on 16 vCPUs (AMD EPYC).", "optB88-vdW single point, with a search for lower electronic states (121 atoms): 47 s on 16 vCPUs (AMD EPYC).", "HSE06-D3(BJ) single point, with a search for lower electronic states (121 atoms): 16 s on one H200.", "ωB97M-V single point, with a search for lower electronic states (121 atoms): 38 s on one H200.", "rev-vdW-DF2 single points on 4 structures in the DFT code, with a search for lower electronic states (123 atoms): 166 s on 16 vCPUs (AMD EPYC).", "optB88-vdW single points on 4 structures in the DFT code, with a search for lower electronic states (123 atoms): 167 s on 16 vCPUs (AMD EPYC).", "HSE06-D3(BJ) single points on 4 structures in the DFT code, with a search for lower electronic states (123 atoms): 682 s on 16 vCPUs (AMD EPYC).", "ωB97M-V single points on 4 structures in the DFT code, with a search for lower electronic states (123 atoms): 1,824 s on 16 vCPUs (AMD EPYC).", "r²SCAN+rVV10 force constants by finite differences in the DFT code, 8 runs (109 to 123 atoms): 91 to 1,085 s each on 16 vCPUs (AMD EPYC, Intel Xeon).", "r²SCAN+rVV10 force constants by finite differences in the DFT code, 2 runs (2 to 14 atoms): 39 to 715 s each on 8 vCPUs (AMD EPYC, Intel Xeon)."]}